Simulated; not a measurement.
{"formula": "MnPd5", "space_group": "P-62m", "property": "surface energy and work function", "of": {"face": "(1 0 -1 1)", "terminations": ["half a plane of Mn, with Pd at 0.51 Å beneath it as cut", "half a plane of Mn, with Pd at 0.51 Å beneath it as cut"]}, "method": {"name": "r²SCAN on a slab", "program": "dft", "known_error": "In our r²SCAN tests on four faces of Fe and Ni, work functions were 0.25 to 1.0 eV too low, and Fe's mean surface energy matched measurement; other magnets' are untested."}, "notes": ["The slab was started in the crystal's magnetic order, and no other was tried at the face.", "The surface stress is rough: in our test on one face of a metal, it went from 0.8 to 1.9 N/m with the mesh and the thickness.", "The moments are sizes, for each element's outermost atoms, however deep those lie. Each is within a sphere whose radius is about 0.4 of its atom's shortest bond, so a change in that bond at the face changes the value by that alone.", "The cut leaves half of one plane on each side, and a face that ends in a whole plane can have very different values.", "The cut breaks 37.4 Pd–Pd (2.76 to 2.77 Å) and 20.4 Mn–Pd (2.76 to 2.77 Å) bonds per nm², for the two new faces together.", "The slab's two sides end in the same planes, but their atoms may lie differently, so its energy and stress are their means, and any pair of numbers has one for each.", "The slab is bare and stoichiometric. A learned potential (PET-OMat) chose its cut and starting positions, from which r²SCAN relaxed it, with its middle held. A reconstruction may have been missed, and no other thickness was tried.", "The remaining notes are on the crystal's structure and ground state.", "r²SCAN can give a metal moments that are too large, or that the real one lacks, and can choose the wrong order."], "values": {"mean_surface_energy_J_per_m2": 1.81, "work_function_eV": [4.51, 4.52], "mean_tensile_surface_stress_averaged_over_directions_N_per_m": 1.5, "outer_atoms_move_out_from_slab_middle_A": [{"Mn": -0.26}, {"Mn": -0.27}], "moment_within_spheres_of_topmost_atoms_μB": [{"Mn": 4.25}, {"Mn": 4.25}], "their_moment_within_spheres_in_the_crystal_μB": [{"Mn": 4.23}, {"Mn": 4.23}]}, "structure": {"cell": {"a": 4.799, "c": 4.501}, "sites": [["Mn", "1a", 0, 0, 0], ["Pd", "2c", "1/3", "2/3", 0], ["Pd", "3g", 0.3333, 0, 0.5]], "relaxed_in": "r²SCAN", "starting_structure": "a calculated one from the Open Quantum Materials Database", "slab": {"atoms": 48, "thickness_A": 12.2, "surface_cell": {"a": 6.58, "b": 9.45, "gamma": 71.0}}}, "ground_state": {"method": "r²SCAN", "program": "dft", "energy_above_hull_meV_per_atom": 30, "magnetic_order": "ferromagnetic"}, "notes_on_the_results": {"notes": ["Another cut of this face gives 1.8 J/m², as the mean of its two sides.", "Another cut of this face gives 1.81 J/m².", "The remaining notes are on the crystal's structure and ground state.", "The crystal lies 30 meV per atom above another structure of this formula, one built by analogy with a form of FePd₅, in space group Cmmm."]}, "run_times": {"this_property": ["The learned potential PET-OMat, first guess at the structure, which DFT may not use (6 atoms): 11 s on 4 vCPUs (Intel Xeon).", "The learned potential PET-OMat, screening and relaxations of candidate slabs, 3 runs (at most 96 atoms): from 25 s (1 face) to 2.4 min (13 faces) on 16 vCPUs, summing to 3.6 min.", "r²SCAN relaxation in a fixed cell, 5 runs (spin-polarised, cell with vacuum, 4 steps): from 32 s (18 atoms, 64 k-points) to 4.3 min (48 atoms, 24 k-points) on 16 vCPUs, summing to 9.9 min.", "r²SCAN single point, 7 runs (spin-polarised): from 65 s (18 atoms, 144 k-points, cell with vacuum) to 6.6 min (48 atoms, 54 k-points, cell with vacuum) on 16 vCPUs (Intel Xeon), summing to 25 min.", "r²SCAN single point, 3 runs (6 atoms, spin-polarised): from 27 s (2,160 k-points) to 3.2 min (2,376 k-points) on 4 vCPUs (AMD EPYC), summing to 5.5 min.", "Together these used 11 vCPU-hours.", "These runs were for 5 cuts of its faces together."]}}